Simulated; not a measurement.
{"formula": "HfTi3Ga4", "space_group": "Pmma", "property": "relaxed structure and formation energy", "method": {"name": "r²SCAN", "program": "dft", "known_error": "On alloys and other crystals with few anions or none in our tests, it missed measured formation enthalpies by 0.05 eV per atom and volumes by 1.5% on average. Its competing phases and elements may have used any of our builds. Put on one zero, their energies agreed within 0.13 meV per atom in nine of ten, but about one magnetic run in fifty ended in another state."}, "notes": ["A learned potential took the relaxation's first steps, and DFT finished it. No distortion of lower symmetry was looked for, except any that an order of spins or orbitals brings, so the crystal may be unstable against one.", "The values with spin–orbit coupling rest on a further run, with no atom moved and the spins started along c. All the others leave it out.", "The hull is built from a list of measured and predicted phases of these elements, in the same method. Most of those were relaxed by a learned potential and then loosely by DFT, which in a few left the potential's cell as it was.", "In our tests the cohesive energies of 22 transition metals missed by 0.4 eV per atom on average, and a compound carries its elements' errors in proportion.", "The states at the Fermi level are averaged over about 0.1 eV.", "A label such as Ti1 counts that element's sites, in the structure's order.", "The formation energy is relative to hcp Hf, ω-Ti (lower in r²SCAN than its usual form) and α-Ga.", "Our list of phases has no other structure of this formula, so none was compared.", "r²SCAN can give a metal moments that are too large, or that the real one lacks, and can choose the wrong order."], "caution": "Some of these results are doubtful; see the notes after them.", "values": {"formation_energy_eV_per_atom": -0.458, "energy_above_hull_meV_per_atom": 88, "cohesive_energy_eV_per_atom": 4.43, "band_gap_eV": 0.0, "states_at_fermi_level_per_eV_per_atom": 0.57, "unenhanced_sommerfeld_coefficient_mJ_per_K2_per_mol_of_atoms": 1.35, "density_g_per_cm3": 7.68, "volume_Å3_per_atom": 16.24, "magnetic_order": "antiferromagnetic", "kind_of_order_is_decided_in_this_method": true, "net_moment_μB_per_formula_unit": 0.0, "formation_energy_with_spin_orbit_eV_per_atom": -0.458, "band_gap_with_spin_orbit_eV": 0.0, "states_at_fermi_level_with_spin_orbit_per_eV_per_atom": 0.58, "dimensions_of_bonding": 3, "is_polar": false, "nearest_neighbours_Å": {"Ga–Ga": 2.76, "Ti–Ga": 2.76, "Hf–Ti": 2.86}, "neighbours": {"Hf": "4 Ti (2 at 2.86 and 2 at 2.88 Å) and 8 Ga at 2.86 Å [cuboctahedron]", "Ti1": "8 Ga (4 at 2.80 and 4 at 2.81 Å), 2 Ti at 2.81 Å and 2 Hf at 2.88 Å [cuboctahedron]", "Ti2": "8 Ga (2 at 2.82, 4 at 2.86 and 2 at 2.89 Å), 2 Hf at 2.86 Å and 2 Ti at 2.88 Å [anticuboctahedron]", "Ti3": "8 Ga (2 at 2.76, 4 at 2.82 and 2 at 2.85 Å) and 4 Ti (2 at 2.81 and 2 at 2.88 Å) [anticuboctahedron]", "Ga1": "4 Ga (1 at 2.76, 2 at 2.83 and 1 at 3.00 Å), 6 Ti (2 at 2.80, 2 at 2.82 and 2 at 2.86 Å) and 2 Hf at 2.86 Å [cuboctahedron]", "Ga2": "6 Ti at 2.76 to 2.89 Å, 4 Ga (1 at 2.78, 2 at 2.83 and 1 at 2.98 Å) and 2 Hf at 2.86 Å [anticuboctahedron]"}, "lowest_mixture_of_other_formulas": [{"formula": "TiGa", "space_group": "P4/mmm", "share_of_atoms": 0.75, "formation_energy_eV_per_atom": -0.527, "structure_is_from": "the Materials Project"}, {"formula": "HfGa", "space_group": "I4_1/amd", "share_of_atoms": 0.25, "formation_energy_eV_per_atom": -0.604, "structure_is_by_analogy": true}], "energy_above_that_mixture_meV_per_atom": 88}, "structure": {"cell": {"a": 9.249, "b": 5.758, "c": 4.879}, "sites": [["Hf", "2a", 0, 0, 0], ["Ti", "2b", 0, 0.5, 0], ["Ti", "2e", 0.25, 0, 0.3443], ["Ti", "2f", 0.25, 0.5, 0.3257], ["Ga", "4h", 0, 0.2603, 0.5], ["Ga", "4k", 0.25, 0.2585, 0.8361]], "relaxed_in": "r²SCAN", "before_relaxation": {"source": "a calculated one from the Alexandria database", "space_group": "Pmma", "cell": {"a": 9.277, "b": 5.831, "c": 4.867}, "sites": [["Hf", "2a", 0, 0, 0], ["Ti", "2b", 0, 0.5, 0], ["Ti", "2e", 0.25, 0, 0.3536], ["Ti", "2f", 0.25, 0.5, 0.3301], ["Ga", "4h", 0, 0.2605, 0.5], ["Ga", "4k", 0.25, 0.2584, 0.8427]]}}, "notes_on_the_results": {"notes": ["The HfGa in the mixture lies 29 meV per atom below a measured form, which is in space group Pbcm (COD 1522450).", "In its magnetic order, a distortion strains the crystal by up to 0.5% and shifts atoms by up to 0.06 Å, which is averaged out in the structure that is given."]}, "run_times": {"relaxation_and_ground_state": ["The learned potential PET-MAD, first guess at the structure, which DFT may not use (16 atoms): 12 s on 4 vCPUs (Intel Xeon).", "r²SCAN single point, 2 runs (16 atoms): 26 s (120 k-points, light settings) and 36 s (36 k-points, spin-polarised) on 4 vCPUs (Intel Xeon).", "r²SCAN single point, 30 runs (spin-polarised): from 9 s (16 atoms, 120 k-points, light settings) to 15 min (32 atoms, 75 k-points, light settings) on 16 vCPUs, summing to 47 min.", "r²SCAN relaxation, 3 runs (spin-polarised): from 28 s (16 atoms, 144 k-points, 5 steps) to 2.2 min (32 atoms, 72 k-points, 6 steps) on 16 vCPUs (Intel Xeon), summing to 4.3 min.", "r²SCAN single point with band energies (32 atoms, 192 k-points, bands at 161 k-points, spin-polarised): 5.7 min on 16 vCPUs (Intel Xeon).", "r²SCAN single point with density of states (32 atoms, 40 k-points, 320-point k-mesh for the density of states, spin-polarised): 2.9 min on 16 vCPUs (Intel Xeon).", "r²SCAN+SOC single point with density of states (32 atoms, 40 k-points, 320-point k-mesh for the density of states): 6.9 min on 16 vCPUs (Intel Xeon).", "Together these used 18 vCPU-hours."]}}